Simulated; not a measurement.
{"formula": "Na3Nd2SbSe6", "space_group": "C2/m", "property": "relaxed structure and formation energy", "method": {"name": "r²SCAN+rVV10", "program": "our DFT code"}, "notes": ["A learned potential took the relaxation's first steps, and DFT finished it. No distortion of lower symmetry was looked for, except any that an order of spins or orbitals brings, so the crystal may be unstable against one.", "The values with spin–orbit coupling rest on a further run, with no atom moved. All the others leave it out.", "The hull is built from a list of measured and predicted phases of these elements, in the same method. Most of those were relaxed by a learned potential and then loosely by DFT, which in a few left the potential's cell as it was.", "A label such as Na1 counts that element's sites, in the structure's order.", "The formation energy is relative to bcc Na, double hcp Nd, rhombohedral Sb and trigonal Se.", "Our list of phases has no other structure of this formula, so none was compared.", "Nd is calculated as trivalent, with its 4f electrons held in the core, so their moment and levels are left out. Its PAW file is pslibrary's, regenerated with an added f projector that was set by agreement with VASP.", "Holding 4f in the core leaves false steps in formation energy from one lanthanide to the next. The energy above the hull mostly cancels these steps. A frozen 4f shell overstates the lanthanides' contraction. In our r²SCAN tests against measured cells, insulators' volumes were typically 2% too large with Pr or Nd and 1 to 2% too small with Dy to Tm, against 0.5% too large with Y, La or Lu.", "The gap in r²SCAN+rVV10 is usually too narrow, but the 4f levels that are left out, above all Pr's and Tb's, can really lie inside a wide gap, and make the real one narrower still.", "Its values with spin–orbit coupling are our DFT code's without it, plus the changes that VASP finds in r²SCAN, since our DFT code can't add it with our PAW files that hold 4f electrons in the core."], "structure": {"cell": {"a": 7.29, "b": 12.629, "c": 7.292, "beta": 109.44}, "sites": [["Na", "2a", 0, 0, 0], ["Na", "4g", 0, 0.3358, 0], ["Nd", "4h", 0, 0.1669, 0.5], ["Sb", "2d", 0, 0.5, 0.5], ["Se", "4i", 0.2528, 0, 0.7369], ["Se", "8j", 0.2426, 0.337, 0.7391]], "relaxed_in": "r²SCAN+rVV10", "before_relaxation": {"source": "a calculated one from the Alexandria database", "space_group": "C2/m", "cell": {"a": 7.365, "b": 12.755, "c": 7.431, "beta": 109.25}, "sites": [["Na", "2a", 0, 0, 0], ["Na", "4g", 0, 0.3366, 0], ["Nd", "4h", 0, 0.1669, 0.5], ["Sb", "2d", 0, 0.5, 0.5], ["Se", "4i", 0.2509, 0, 0.7327], ["Se", "8j", 0.2414, 0.3368, 0.7349]]}}, "values": {"formation_energy_eV_per_atom": -1.547, "energy_above_hull_meV_per_atom": 9, "band_gap_eV": 2.2, "gap_is_direct": false, "least_direct_gap_eV": 2.43, "density_g_per_cm3": 5.0, "volume_Å3_per_atom": 26.38, "magnetic_order_without_4f_moments": "none", "formation_energy_with_spin_orbit_eV_per_atom": -1.541, "band_gap_with_spin_orbit_eV": 2.18, "least_direct_gap_with_spin_orbit_eV": 2.38, "dimensions_of_bonding": 3, "is_polar": false, "nearest_neighbours_Å": {"Sb–Se": 2.88, "Nd–Se": 2.95, "Na–Se": 2.99}, "neighbours": {"Na1": "6 Se (4 at 3.00 and 2 at 3.07 Å) [NaSe₆ octahedron, angles 87 to 93°]", "Na2": "6 Se (2 at 2.99, 2 at 3.00 and 2 at 3.09 Å) [NaSe₆ octahedron]", "Nd": "6 Se (2 at 2.95 and 4 at 2.96 Å) [NdSe₆ octahedron]", "Sb": "6 Se (2 at 2.88 and 4 at 2.89 Å) [SbSe₆ octahedron]", "Se1": "1 Sb at 2.88 Å, 2 Nd at 2.95 Å and 3 Na (2 at 2.99 and 1 at 3.07 Å)", "Se2": "1 Sb at 2.89 Å, 2 Nd at 2.96 Å and 3 Na (2 at 3.00 and 1 at 3.09 Å)"}, "lowest_mixture_of_other_formulas": [{"formula": "NaNdSe2", "space_group": "R-3m", "share_of_atoms": 0.667, "formation_energy_eV_per_atom": -1.959, "structure_is_from": "the Materials Project"}, {"formula": "NaSbSe2", "space_group": "C2/c", "share_of_atoms": 0.333, "formation_energy_eV_per_atom": -0.751, "structure_is_by_analogy": true}], "energy_above_that_mixture_meV_per_atom": 9}, "notes_on_the_results": {"notes": ["Through its 6 Se, each Na shares edges with 6 Na, 4 Nd and 2 Sb, and corners with 4 Nd and 2 Sb. Through its 6 Se, Nd shares edges with 6 Na, 3 Nd and 3 Sb, and corners with 6 Na. Through its 6 Se, Sb shares edges with 6 Na and 6 Nd, and corners with 6 Na.", "No moments survive from a start with parallel spins.", "The band gap is indirect, from a point near k = (0.25, 0.12, 0.24) to the zone-boundary point k = (0.5, 0.5, −0.5). The least direct gap lies at a point near k = (0, 0.8, 0). Here k is in the reciprocal axes of the conventional cell.", "In VASP's r²SCAN, the gap with spin–orbit coupling is 2.22 eV, against 2.23 eV without it."], "on_the_method": {"known_error": "On compounds with a large volume per atom in our tests, it missed measured formation enthalpies by 0.06 eV per atom and volumes by 1.7% on average. Its competing phases and elements may have used any of our builds. Put on one zero, their energies agreed within 0.13 meV per atom in nine of ten, but about one magnetic run in fifty ended in another state."}}, "run_times": {"relaxation_and_ground_state": ["The learned potential PET-OMat, first guess at the structure, which DFT may not use (12 atoms): 11 s on 4 vCPUs (AMD EPYC).", "Our DFT code, r²SCAN+rVV10 single point (12 atoms, 40 k-points, spin-polarised): 8 s on 4 vCPUs (AMD EPYC).", "Our DFT code, r²SCAN+rVV10 single point (12 atoms, 5×5×5 k-mesh): 14 s on 16 vCPUs (Intel Xeon).", "Our DFT code, r²SCAN+rVV10 relaxation (12 atoms, 40 k-points, 5 steps): 6 s on 16 vCPUs (AMD EPYC).", "Our DFT code, r²SCAN+rVV10 single point with band energies, 3 runs (12 atoms, 36 k-points): from 7 s (bands at 45 k-points) to 22 s (bands at 80 k-points) on 16 vCPUs, summing to 37 s."]}}